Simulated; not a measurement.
{"formula": "HfC", "space_group": "Fm-3m", "property": "the elastic constants, and the bulk, shear and Young's moduli", "method": {"name": "small strains, starting from the crystal as relaxed in optB86b-vdW", "program": "VASP 6.6.1", "run_in": "optB86b-vdW", "as_run": ["VASP strained the relaxed crystal, in optB86b-vdW."], "in_general": "The cell is strained slightly along each independent direction, its atoms are relaxed, and the elastic constants are read from the stresses, in the ground state's own method and magnetic order. The moduli are Hill's means for a dense polycrystal at 0 K. They say how a perfect crystal gives at first, and nothing of when it yields or breaks. Our DFT code, VASP or ABINIT gives the forces and stresses, and our own scripts fit the constants to them. Outside our DFT code they also relax the atoms, and they correct VASP's stress for its cutoff."}, "notes": ["VASP strained the relaxed crystal, in optB86b-vdW."], "structure": {"cell": {"a": 4.634}, "sites": [["Hf", "4a", 0, 0, 0], ["C", "4b", 0.5, 0.5, 0.5]], "relaxed_in": "optB86b-vdW", "starting_structure": "a calculated one from the Materials Project"}, "values": {"bulk_modulus_in_GPa": 249, "shear_modulus_in_GPa": 188, "Young's_modulus_in_GPa": 450}, "notes_on_the_results": {"notes": ["Elastic constants in GPa (atoms relaxed under strains of about 2%): C₁₁ = 536, C₁₂ = 105, C₄₄ = 171.", "A polycrystal, by Hill's mean: bulk modulus 249 GPa, shear modulus 188 GPa, Young's modulus 450 GPa, Poisson's ratio 0.20."]}, "run_times": {"this_calculation": ["The learned potential PET-OMat, finite-difference Hessian to precondition DFT's relaxation, 2 runs (2 atoms): 1 s each on 4 vCPUs (AMD EPYC).", "VASP, optB86b-vdW relaxation in a fixed cell for the elastic constants, 2 runs (2 atoms, 25×25×25 k-mesh, 1 step): 66 to 97 s each on 16 vCPUs (Intel Xeon).", "Together these used 44 vCPU-minutes."]}}